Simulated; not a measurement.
{"material": "amorphous SiO₂/largely crystalline HfO₂ with an oxide layer of 75% Nb and 25% Lu", "family": "dipole layers between amorphous silica and largely crystalline hafnia", "design": {"dopant": "Lu", "codopant": "Nb", "share": 75}, "added_cations_1e14_per_cm2": {"Lu": 1.81, "Nb": 5.44}, "method": "Learned potentials made this structure. NEP89 quenched the two films, and PET-MAD relaxed them, and then, with every mass set to 25 u, melted the middle of the stack at 5000 K, held it at 3200 K for 4.5 ps, cooled it to 1400 K in 9 ps and then to 100 K, and relaxed it. r²SCAN at 500 eV (PAW, Γ point, dipole correction) then relaxed it for up to 12 steps, towards 0.12 eV/Å. Atoms tagged 0 stayed where the potentials put them, and those tagged 2 moved as one body. The undoped stacks' and crystalline oxides' values were calculated beforehand in the DFT code, with the same PAW files. A threshold shift is the vacuum step of a blank, which is the same stack with a layer of HfO₂, less this stack's.", "check_against_measurements": "This method missed its check: for six elements, differences between mean shifts were 0.32 V off, where 0.25 was allowed and predicting no change gives 0.44. That supports a large change's direction, and not its size. The other quantities are unchecked. No measured shift was compared for Lu. No measured shift was compared for Nb.", "limits": "There is no silicon channel, gate metal or fixed charge, and the layer was put at the interface by hand. The potentials have no explicit long-range electrostatics. PET-MAD's energies favour large dipoles more than r²SCAN's do, so it probably exaggerates differences between layers. The slab's free faces can set its gap. The melt's height is fixed by an assumed volume for each oxide, which the added thickness mostly repeats.", "note": "This is one small glass. Its step scatters from glass to glass by 0.6 to 1.2 V, depending on the layer, so only the mean of many is a prediction. A state's shares are as the DFT code divides it among the atoms, and another division would give other shares.", "zero_of_the_shifts": "The blank only adds HfO₂ to HfO₂, which should shift nothing, yet its vacuum step lies 0.26 ± 0.05 V from that of the stack with no layer, for an unknown cause. So the zero of these shifts is unsure by about that much, and those from the blank were mostly more negative than the measured ones. This layer's mean shift is negative from the blank and positive from the stack with no layer, so the calculation doesn't show which way it moves a threshold.", "threshold_shift_of_all_cells_V": {"mean": -0.07, "standard_error": 0.066, "cells": 128, "mean_from_the_stack_with_no_layer": 0.194}, "r2SCAN": {"vacuum_step_hafnia_less_silica_eV": -0.593, "slab_gap_eV": 2.897, "highest_filled_state_shares": {"O": 0.93, "Si": 0.0, "Hf": 0.06, "Lu": 0.0, "Nb": 0.01}, "lowest_empty_state_shares": {"O": 0.32, "Si": 0.02, "Hf": 0.0, "Lu": 0.0, "Nb": 0.66}, "threshold_shift_V": -0.835, "largest_force_left_eV_per_angstrom": 0.071, "dopants": {"Lu": {"effective_coordination_number": 4.6, "oxygen_bond_angstrom": 2.154, "share_of_its_oxygens_on_Si": 0.75, "share_of_its_oxygens_on_Hf": 0.12}, "Nb": {"effective_coordination_number": 4.64, "oxygen_bond_angstrom": 1.911, "share_of_its_oxygens_on_Si": 0.35, "share_of_its_oxygens_on_Hf": 0.46}}, "Si_O_Si_bridges": 41, "oxygens_on_one_Si": 14, "O_O_bonds": 0}, "structure_from_the_learned_potentials": {"cell_angstrom": [10.5, 10.5, 30.0], "elements": "O Si Si Si O O O Si O O O Si Si O Si O Si Si Si O Si O O Si O O O Si Si O O O O O Si O O Si O O Si O O O O Si O O Si O O O O Si O Si O O O Si Si O O Si O O O O O O O O O O O O O O O Hf O O O Hf O O O Hf O O Hf O Hf O O O O Hf O O O Hf O O Hf O O Hf Hf Hf O O O Hf O Hf O O O O O Hf Hf Hf Hf O O O Hf Hf O O Hf O O O Hf Hf Hf O Hf O O O O O O Lu O O Nb O Nb O O O Nb O O O Nb O Nb O Nb Lu O O O O", "tags": "00111100000110111001000110100110001110100111110011010100111110001101111012212111111212121221211121122221122121122121221212122111122212221121222111111111111111111111111111", "positions_angstrom": [[3.377, 3.662, 6.087], [4.443, 4.417, 7.07], [6.599, 7.482, 9.98], [6.65, 2.578, 10.688], [3.962, 0.473, 16.396], [5.405, 7.414, 11.084], [4.053, 10.207, 8.535], [3.452, 9.07, 7.532], [10.32, 10.194, 5.9], [0.429, 7.787, 7.183], [9.6, 4.135, 7.398], [1.298, 0.097, 13.21], [3.88, 10.335, 10.13], [0.727, 4.237, 5.443], [6.144, 6.882, 17.108], [2.884, 1.018, 10.379], [1.862, 8.304, 11.266], [1.226, 7.245, 8.532], [0.24, 4.218, 8.517], [2.772, 7.28, 12.184], [5.361, 7.169, 7.015], [0.87, 9.965, 8.355], [9.397, 2.346, 5.409], [5.794, 10.106, 12.533], [0.519, 1.78, 9.955], [4.699, 8.564, 6.628], [7.152, 3.791, 9.754], [9.644, 3.925, 5.811], [10.428, 0.563, 9.03], [0.277, 0.282, 14.443], [9.414, 10.274, 10.025], [4.219, 6.012, 6.948], [7.773, 5.666, 8.042], [6.551, 6.678, 6.023], [1.78, 1.999, 10.932], [5.07, 2.386, 10.34], [9.659, 4.42, 9.776], [0.819, 9.331, 6.855], [5.094, 3.502, 14.15], [2.749, 7.837, 8.37], [1.814, 3.294, 6.289], [7.295, 8.931, 9.846], [1.334, 1.556, 12.418], [7.405, 1.233, 10.237], [5.584, 5.313, 17.275], [4.402, 7.418, 12.353], [6.019, 4.172, 6.678], [0.948, 5.666, 8.628], [7.883, 10.227, 10.595], [5.175, 10.407, 11.068], [9.992, 1.498, 7.777], [1.028, 9.347, 12.198], [1.41, 1.772, 5.879], [4.064, 3.654, 10.18], [2.364, 9.515, 6.404], [7.235, 5.285, 6.533], [6.219, 1.736, 16.459], [2.516, 3.44, 10.726], [0.901, 7.704, 10.104], [8.144, 5.026, 9.492], [1.161, 8.896, 17.012], [4.112, 3.984, 8.595], [5.928, 7.349, 8.543], [10.37, 1.303, 6.195], [2.365, 8.272, 16.206], [4.717, 6.24, 13.41], [1.483, 3.366, 7.887], [7.39, 9.959, 12.15], [3.116, 9.035, 10.609], [7.684, 6.317, 10.401], [4.735, 4.708, 11.235], [8.346, 4.826, 5.416], [7.938, 2.258, 18.648], [3.377, 5.33, 22.773], [10.376, 0.079, 22.77], [8.468, 1.316, 20.944], [6.876, 7.858, 22.583], [5.184, 4.034, 20.913], [3.457, 6.844, 18.988], [3.479, 8.259, 20.493], [3.525, 9.743, 19.005], [1.677, 1.667, 20.89], [2.693, 0.015, 14.027], [10.377, 3.856, 24.159], [1.006, 8.695, 18.648], [8.625, 2.563, 24.53], [7.009, 4.637, 19.233], [1.627, 1.193, 23.053], [10.261, 8.687, 16.259], [5.126, 7.815, 24.538], [3.377, 3.855, 24.156], [10.407, 0.789, 19.256], [5.128, 1.192, 23.053], [10.295, 6.613, 19.0], [1.646, 9.434, 20.824], [5.128, 9.226, 20.956], [3.375, 2.604, 22.569], [8.407, 0.253, 18.517], [5.171, 1.463, 20.903], [1.63, 5.003, 24.59], [3.377, 0.077, 22.767], [8.627, 6.448, 23.07], [1.626, 2.562, 24.524], [3.159, 4.368, 19.42], [1.719, 5.73, 19.099], [8.627, 10.259, 24.587], [10.378, 5.332, 22.777], [6.754, 8.378, 20.395], [10.376, 9.112, 24.165], [6.944, 3.562, 17.358], [1.603, 6.75, 20.899], [5.127, 2.561, 24.525], [10.369, 2.608, 22.572], [8.958, 5.2, 19.555], [5.127, 5.002, 24.588], [10.373, 8.068, 20.398], [10.368, 7.859, 22.584], [8.624, 7.816, 24.545], [8.513, 8.367, 14.224], [6.875, 2.606, 22.57], [5.186, 6.741, 20.926], [8.626, 1.196, 23.055], [6.842, 2.775, 20.456], [5.129, 6.444, 23.066], [6.878, 3.855, 24.158], [8.702, 9.159, 19.89], [3.016, 1.624, 18.799], [1.347, 5.473, 17.098], [4.852, 0.755, 18.16], [3.377, 9.111, 24.162], [6.879, 5.331, 22.775], [1.628, 10.258, 24.584], [10.181, 2.42, 20.516], [5.126, 10.258, 24.585], [1.624, 7.816, 24.537], [8.629, 5.004, 24.591], [5.003, 5.42, 19.418], [3.64, 2.703, 20.482], [6.877, 9.11, 24.164], [8.671, 3.812, 20.929], [1.627, 6.445, 23.067], [6.878, 0.078, 22.77], [3.374, 7.856, 22.582], [8.612, 6.749, 20.897], [9.968, 5.693, 14.826], [6.462, 10.291, 18.967], [5.308, 7.919, 16.284], [1.991, 1.266, 15.701], [7.506, 3.62, 15.359], [8.991, 4.462, 17.479], [6.652, 2.048, 14.671], [6.392, 7.261, 18.697], [8.328, 6.642, 14.625], [1.46, 0.027, 17.252], [9.497, 0.905, 16.802], [4.923, 8.802, 13.139], [1.769, 0.152, 19.304], [0.327, 4.119, 19.565], [8.076, 0.934, 14.426], [7.8, 9.619, 16.832], [9.062, 10.115, 15.589], [6.815, 3.04, 12.252], [10.498, 4.582, 16.293], [7.304, 5.711, 13.358], [5.699, 4.664, 12.926], [3.996, 9.165, 15.295], [5.536, 0.702, 13.668], [5.391, 2.72, 18.649], [0.836, 3.072, 15.759], [7.579, 6.628, 16.323]]}, "structure_after_r2SCAN": {"cell_angstrom": [10.5, 10.5, 30.0], "elements": "O Si Si Si O O O Si O O O Si Si O Si O Si Si Si O Si O O Si O O O Si Si O O O O O Si O O Si O O Si O O O O Si O O Si O O O O Si O Si O O O Si Si O O Si O O O O O O O O O O O O O O O Hf O O O Hf O O O Hf O O Hf O Hf O O O O Hf O O O Hf O O Hf O O Hf Hf Hf O O O Hf O Hf O O O O O Hf Hf Hf Hf O O O Hf Hf O O Hf O O O Hf Hf Hf O Hf O O O O O O Lu O O Nb O Nb O O O Nb O O O Nb O Nb O Nb Lu O O O O", "tags": "00111100000110111001000110100110001110100111110011010100111110001101111012212111111212121221211121122221122121122121221212122111122212221121222111111111111111111111111111", "positions_angstrom": [[3.377, 3.662, 6.087], [4.443, 4.417, 7.07], [6.615, 7.405, 9.978], [6.666, 2.511, 10.596], [4.139, 0.43, 16.381], [5.41, 7.343, 11.057], [4.053, 10.207, 8.535], [3.452, 9.07, 7.532], [10.32, 10.194, 5.9], [0.429, 7.787, 7.183], [9.6, 4.135, 7.398], [1.403, 0.064, 13.216], [3.898, 10.307, 10.135], [0.727, 4.237, 5.443], [6.33, 6.845, 17.039], [2.892, 0.977, 10.394], [1.897, 8.271, 11.271], [1.226, 7.245, 8.532], [0.24, 4.218, 8.517], [2.805, 7.225, 12.164], [5.361, 7.169, 7.015], [0.87, 9.965, 8.355], [9.397, 2.346, 5.409], [5.838, 10.046, 12.517], [0.538, 1.764, 9.959], [4.699, 8.564, 6.628], [7.186, 3.681, 9.616], [9.644, 3.925, 5.811], [10.428, 0.563, 9.03], [0.429, 0.248, 14.479], [9.441, 10.254, 10.027], [4.219, 6.012, 6.948], [7.773, 5.666, 8.042], [6.551, 6.678, 6.023], [1.802, 1.973, 10.938], [5.08, 2.329, 10.267], [9.668, 4.389, 9.775], [0.819, 9.331, 6.855], [5.213, 3.416, 14.142], [2.749, 7.837, 8.37], [1.814, 3.294, 6.289], [7.376, 8.823, 9.861], [1.372, 1.521, 12.422], [7.392, 1.139, 10.182], [5.735, 5.292, 17.206], [4.435, 7.334, 12.342], [6.019, 4.172, 6.678], [0.948, 5.666, 8.628], [7.912, 10.157, 10.58], [5.199, 10.364, 11.065], [9.992, 1.498, 7.777], [1.083, 9.311, 12.219], [1.41, 1.772, 5.879], [4.094, 3.62, 10.172], [2.364, 9.515, 6.404], [7.235, 5.285, 6.533], [6.398, 1.661, 16.449], [2.55, 3.406, 10.722], [0.917, 7.695, 10.109], [8.145, 4.958, 9.464], [1.336, 8.878, 16.982], [4.112, 3.984, 8.595], [5.928, 7.349, 8.543], [10.37, 1.303, 6.195], [2.562, 8.261, 16.201], [4.751, 6.144, 13.379], [1.483, 3.366, 7.887], [7.426, 9.898, 12.131], [3.146, 8.998, 10.604], [7.655, 6.206, 10.409], [4.8, 4.644, 11.218], [8.346, 4.826, 5.416], [8.094, 2.23, 18.599], [3.527, 5.306, 22.711], [10.526, 0.055, 22.708], [8.621, 1.294, 20.878], [7.026, 7.833, 22.521], [5.344, 4.022, 20.844], [3.607, 6.829, 18.929], [3.63, 8.236, 20.44], [3.679, 9.735, 18.978], [1.83, 1.647, 20.828], [2.836, -0.016, 13.963], [10.527, 3.832, 24.097], [1.175, 8.679, 18.617], [8.775, 2.538, 24.468], [7.171, 4.619, 19.153], [1.777, 1.169, 22.991], [10.454, 8.632, 16.213], [5.276, 7.791, 24.476], [3.527, 3.831, 24.094], [10.562, 0.788, 19.204], [5.278, 1.168, 22.991], [10.451, 6.599, 18.942], [1.795, 9.423, 20.787], [5.283, 9.196, 20.904], [3.525, 2.58, 22.508], [8.562, 0.221, 18.499], [5.306, 1.446, 20.818], [1.78, 4.978, 24.528], [3.527, 0.053, 22.705], [8.777, 6.424, 23.008], [1.776, 2.538, 24.462], [3.313, 4.354, 19.361], [1.873, 5.712, 19.032], [8.777, 10.235, 24.525], [10.528, 5.308, 22.715], [6.906, 8.346, 20.347], [10.526, 9.088, 24.104], [7.11, 3.528, 17.308], [1.756, 6.727, 20.839], [5.277, 2.537, 24.463], [10.519, 2.583, 22.51], [9.111, 5.185, 19.496], [5.277, 4.977, 24.526], [10.531, 8.043, 20.352], [10.518, 7.835, 22.522], [8.774, 7.792, 24.483], [8.67, 8.302, 14.176], [7.025, 2.581, 22.508], [5.349, 6.719, 20.855], [8.776, 1.171, 22.994], [6.995, 2.761, 20.398], [5.279, 6.42, 23.004], [7.028, 3.83, 24.096], [8.867, 9.138, 19.864], [3.163, 1.62, 18.742], [1.485, 5.464, 17.032], [5.006, 0.728, 18.161], [3.527, 9.086, 24.1], [7.029, 5.306, 22.713], [1.778, 10.233, 24.522], [10.33, 2.413, 20.456], [5.276, 10.233, 24.523], [1.774, 7.792, 24.475], [8.779, 4.979, 24.529], [5.157, 5.398, 19.346], [3.785, 2.702, 20.431], [7.027, 9.086, 24.102], [8.82, 3.794, 20.866], [1.777, 6.421, 23.005], [7.028, 0.053, 22.708], [3.524, 7.831, 22.52], [8.764, 6.719, 20.84], [10.094, 5.61, 14.742], [6.622, 10.268, 18.933], [5.533, 7.878, 16.165], [2.192, 1.246, 15.675], [7.632, 3.552, 15.282], [9.168, 4.402, 17.411], [6.797, 1.957, 14.666], [6.551, 7.237, 18.623], [8.468, 6.577, 14.559], [1.61, 0.012, 17.218], [9.619, 0.865, 16.77], [4.992, 8.72, 13.106], [1.918, 0.147, 19.267], [0.491, 4.113, 19.527], [8.195, 0.827, 14.394], [8.006, 9.495, 16.856], [9.218, 10.038, 15.588], [6.866, 3.001, 12.14], [10.664, 4.541, 16.222], [7.366, 5.662, 13.335], [5.788, 4.586, 12.916], [4.169, 9.137, 15.259], [5.619, 0.624, 13.674], [5.551, 2.71, 18.584], [1.024, 3.037, 15.721], [7.775, 6.551, 16.28]]}, "run_times": ["melt and quench of 2 cells with the learned potential PET-MAD, 64 runs (170 atoms): 2,197 to 5,024 s each on 4 vCPUs (AMD EPYC, Intel Xeon).", "r²SCAN relaxation, 128 runs (170 atoms): 110 to 1,292 s each on 16 vCPUs (AMD EPYC, Intel Xeon).", "HSE06 single point, 4 runs (170 atoms): 473 to 808 s each on 16 vCPUs (AMD EPYC, Intel Xeon)."]}